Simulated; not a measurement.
{"formula": "CrAsO4", "space_group": "Cmcm", "property": "band gap", "method": {"name": "HSE06, without phonons or spin–orbit coupling", "program": "dft", "known_error": "In our tests on 44 magnetic insulators of 3d metals, HSE06 missed the measured gap, mostly an edge of absorption, by 0.7 eV on average, and was usually too wide."}, "notes": ["Whether the gap is direct is judged in the zone of the magnetic cell, which is twice as large as the crystal's primitive cell and folds its bands.", "Excitations within a partly filled d shell can absorb light far below this gap.", "The remaining notes are on the crystal's structure and ground state.", "r²SCAN+U can choose the wrong magnetic order, or give one to a crystal that really has none."], "structure": {"cell": {"a": 5.389, "b": 8.073, "c": 6.136}, "sites": [["Cr", "4a", 0, 0, 0], ["As", "4c", 0, 0.3481, 0.25], ["O", "8f", 0, 0.24, 0.0204], ["O", "8g", 0.2451, 0.9794, 0.25]], "relaxed_in": "r²SCAN+U (U = 1 eV on Cr)", "starting_structure": "a calculated one from the Alexandria database"}, "values": {"band_gap_eV": 3.96, "gap_type": "direct", "least_direct_gap_eV": 3.96, "sizes_of_the_largest_moments_within_atomic_spheres_μB": {"Cr": 2.43}}, "ground_state": {"method": "r²SCAN+U", "program": "dft", "energy_above_hull_meV_per_atom": 21, "band_gap_eV": 2.53, "magnetic_order": "antiferromagnetic"}, "notes_on_the_results": {"notes": ["The remaining notes are on the crystal's structure and ground state.", "The crystal lies 21 meV per atom above another structure of this formula, one from our own calculations in space group Pbcn."]}, "run_times": {"this_property": ["HSE06 single point with band energies (24 atoms, 30 k-points, bands at 8 k-points, spin-polarised): 48 s on 16 vCPUs (AMD EPYC)."]}}